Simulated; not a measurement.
{"formula": "Cd3BeTe4", "space_group": "I-42m", "property": "point defect", "of": {"defect": "Li on Cd's site", "site": ["Cd", "2a", 0, 0, 0]}, "method": {"name": "r²SCAN+rVV10 supercell at one k-point, searched from several starting structures in PBEsol, corrected for its size, and set against HSE06's band edges", "program": "VASP 6.6.1, with our DFT code for the band edges and the permittivity, and pydefect 0.10.1 for the correction", "known_error": "Twenty-four acceptors' levels were 0.26 eV from measured ones on average, and mostly too deep; formation energies were 0.5 eV off for Schottky and Frenkel pairs, nearly all in halides, and a like calculation of neutral oxygen vacancies was 0.8 eV off."}, "notes": ["Only the nearest neighbours are listed, so longer bonds may be left out.", "The remaining notes are on the crystal's structure and ground state.", "The gap in r²SCAN+rVV10 is typically 20 to 30% too narrow, by our tests.", "With spin–orbit coupling a gap in r²SCAN+rVV10 is usually too narrow, so it needn't be nearer the real one than the gap without."], "caution": "Some of these results are doubtful; see the notes after them.", "values": {"host_band_gap_eV": 2.07, "stable_charges": [0, -1], "transition_levels": [{"charges": "0/-1", "above_valence_band_eV": 0.06, "below_conduction_band_eV": 2.01, "kind": "shallow acceptor"}], "formation_energy_with_fermi_level_at_valence_band_top_eV": {"0": 0.86, "-1": 0.92}, "formation_energy_with_fermi_level_in_mid_gap_eV": -0.11, "growth_for_these_energies": {"favours_the_defect": "most", "chemical_potentials_from_elements_at_0_K_eV": {"Li": -1.77, "Cd": -1.03}, "in_equilibrium_with": ["the phases into which the crystal would decompose, in its place", "elemental Te", "solid CdTe from the Materials Project", "solid Li₂Te from the Materials Project"]}}, "structure": {"cell": {"a": 6.305, "c": 12.496}, "sites": [["Cd", "2a", 0, 0, 0], ["Cd", "4d", 0, 0.5, 0.25], ["Be", "2b", 0, 0, 0.5], ["Te", "8i", 0.2248, 0.2248, 0.3857]], "relaxed_in": "r²SCAN+rVV10", "starting_structure": "a calculated one from the Alexandria database"}, "ground_state": {"method": "r²SCAN+rVV10", "program": "our DFT code", "energy_above_hull_meV_per_atom": 15, "magnetic_order": "none"}, "notes_on_the_results": {"notes": ["Charges from +1 to −1 were calculated, in a supercell of 48 atoms whose images lie 11.8 Å apart. There, at one mean-value k-point, away from Γ, VASP relaxed nine defect structures with PBEsol, and then, with r²SCAN+rVV10, the best at each charge that the defect held. A relaxation stops, often at its first step in the second functional, once it is predicted to gain under 4 meV more in the first or 8 meV in the second, and that gain is counted. One that runs out of steps may have up to 50 meV left. The size correction (after Kumagai and Oba) uses a static permittivity of 10.1 to 10.4 by axis. Of two sites it is on the one that is lowest at a charge of −1, by 0.08 eV in PBEsol. Its other charges were started only there, and on another site its levels may differ.", "Aligned by the mean electrostatic potential, HSE06's valence-band top lies 0.23 eV below r²SCAN+rVV10's, and its conduction-band bottom 0.16 eV above r²SCAN+rVV10's, whose gap is 1.67 eV with the supercell's settings. These values leave out spin–orbit coupling, which narrows the ground state's gap by 0.27 eV. Unless it is said below, a deep level stays put while those edges move, so its depth changes by that edge's shift.", "The level (0/−1) is shallow: no deeper state of its hole was found by a search that began in PBEsol, and a hydrogen-like model with a calculated band mass of 0.44 free-electron masses binds it by roughly 0.057 eV.", "At a charge of −1, it has 4 Te at 2.76 Å, where Cd had 4 Te at 2.84 Å.", "These energies put the crystal 15 meV per atom above its competing phases of other formulas, which is within the functional's error, so it is taken as level with them, which narrows the chemical potentials' range or fixes them.", "With the Fermi level less than 1.15 eV below the conduction-band bottom its energy is below zero, so it would form until it had pushed the Fermi level back."]}, "run_times": {"this_property": ["Our DFT code, r²SCAN single point, 2 runs (8 atoms): 8 s (36 k-points) and 11 s (147 k-points) on 4 vCPUs (AMD EPYC).", "Our DFT code, r²SCAN single point with band energies, 2 runs (8 atoms, 36 k-points): 7 s (bands at 3 k-points) and 16 s (bands at 39 k-points) on 4 vCPUs (AMD EPYC).", "Our DFT code, HSE06 single point with band energies (8 atoms, 75 k-points, bands at 2 k-points): 69 s on 16 vCPUs (AMD EPYC).", "Our DFT code, r²SCAN single point with band energies (8 atoms, 75 k-points, bands at 4 k-points): 9 s on 4 vCPUs (AMD EPYC).", "Our DFT code, r²SCAN DFPT Γ-point phonons, permittivity and Born charges with their ground state (8 atoms, 75 k-points, 6×6×6 k-mesh for the density and further k-points of its own for the field's response): 51 s on 16 vCPUs (AMD EPYC).", "pydefect, finite-size charge corrections, 8 runs: 2 s each on 4 vCPUs (AMD EPYC), summing to 16 s.", "Its runs, timed or not, include those on the perfect crystal, and any on an element, but not those behind its hull of competing phases."]}}